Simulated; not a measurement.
{"formula": "Sr2Zn5Al3", "space_group": "P-4m2", "property": "electric field gradients and quadrupole couplings", "method": {"name": "r²SCAN", "program": "dft", "known_error": "In our tests on 74 crystals, 83 quadrupole couplings of various elements lay typically 10% from the measured ones, and within 25% four times in five, though small ones can be far off."}, "notes": ["The gradients are for atoms at rest. Vzz is the tensor's principal value of largest size. A coupling is the size of eQVzz/h, for the isotope's tabulated quadrupole moment Q (Stone, IAEA, INDC(NDS)-0833, 2021). A site's number counts its element's sites in the structure's order."], "caution": "Some of these results are doubtful; see the notes after them.", "values": {"sites": {"Sr": {"Vzz_1e21_V_per_m2": 2.05, "asymmetry": 0.2, "isotope": "87Sr", "quadrupole_coupling_size_MHz": 15.1, "highest_NQR_line_MHz": 2.51}, "Zn1": {"Vzz_1e21_V_per_m2": null}, "Zn2": {"Vzz_1e21_V_per_m2": null}, "Zn3": {"Vzz_1e21_V_per_m2": -2.57, "asymmetry": 0.0, "isotope": "67Zn", "quadrupole_coupling_size_MHz": 7.57, "highest_NQR_line_MHz": 2.27}, "Zn4": {"Vzz_1e21_V_per_m2": -0.45, "asymmetry": 0.14, "isotope": "67Zn", "quadrupole_coupling_size_MHz": 1.32, "highest_NQR_line_MHz": 0.396}, "Al1": {"Vzz_1e21_V_per_m2": -1.65, "asymmetry": 0.0, "Vzz_axis": "along c", "isotope": "27Al", "quadrupole_coupling_size_MHz": 5.83, "highest_NQR_line_MHz": 1.75}, "Al2": {"Vzz_1e21_V_per_m2": -0.51, "asymmetry": 0.29, "Vzz_axis": "at right angles to c", "isotope": "27Al", "quadrupole_coupling_size_MHz": 1.81, "highest_NQR_line_MHz": 0.535}}}, "structure": {"cell": {"a": 4.395, "c": 10.728}, "sites": [["Sr", "2g", 0, 0.5, 0.2428], ["Zn", "1a", 0, 0, 0], ["Zn", "1b", 0.5, 0.5, 0], ["Zn", "1c", 0.5, 0.5, 0.5], ["Zn", "2g", 0, 0.5, 0.8787], ["Al", "1d", 0, 0, 0.5], ["Al", "2g", 0, 0.5, 0.6387]], "relaxed_in": "r²SCAN", "starting_structure": "a calculated one from the Alexandria database"}, "ground_state": {"method": "r²SCAN", "program": "dft", "energy_above_hull_meV_per_atom": 61, "magnetic_order": "none"}, "notes_on_the_results": {"notes": ["In 10²¹ V/m², Vzz comes out as +0.09 (asymmetry 0.00) at Zn1 and +0.44 (asymmetry 0.00) at Zn2. That isn't given as a value, since it changes much with the k-points.", "By Löwdin's projections, Al1's p orbital along the axis of Vzz holds 0.83 electrons, and the two across it 0.78 each on average; Al2's p orbital along the axis of Vzz holds 0.80 electrons, and the two across it 0.93 each on average. These counts move charge from anions to cations, so they compare only between sites with like neighbours, and to about 0.03 electron. In our tests an imbalance of under 0.2 electron followed the gradient poorly.", "At Sr, Zn3 and Zn4, a coarser mesh of k-points may change the gradient by up to a quarter, or by 0.04 × 10²¹ V/m² where it is small."]}, "run_times": {"this_property": ["r²SCAN single point with electric field gradients, 2 runs (10 atoms): 13 s (968 k-points) and 23 s (1,960 k-points) on 16 vCPUs (AMD EPYC).", "r²SCAN single point (10 atoms, 432 k-points): 28 s on 4 vCPUs (AMD EPYC).", "Together these used 11 vCPU-minutes."]}}